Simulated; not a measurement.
{"formula": "Ca3N2", "space_group": "C2/m", "property": "Bader charges", "method": {"name": "r²SCAN, with Bader's analysis of the density", "program": "our DFT code", "known_error": "In our tests on over 100 crystals, our DFT code's and VASP's mean charges of an element differed by 0.01 e in the median, and by about 0.3 e at most, in perchlorates, where our DFT code's match a calculation with all the electrons."}, "notes": ["Sites are numbered by element in the order of the structure's list, and are given only where an element's atoms differ by 0.05 e or more.", "A Bader charge is not an oxidation state: in a salt it's usually smaller, and in an alloy it also counts how the atoms share the space.", "Our own script averages the atoms' charges, and gives any maximum of the density on a bond between two like atoms of a non-metal or metalloid to those atoms.", "The remaining notes are on the crystal's structure and ground state.", "A real form can lie above another if it is made at high pressure or temperature. DFT can also misrank two forms, as r²SCAN puts rutile above anatase, and hcp Co above bcc.", "The gap in r²SCAN is typically 20 to 30% too narrow, by our tests."], "caution": "The crystal's structure or ground state is in some doubt; see the notes after the results.", "values": {"mean_charges_e": {"Ca": 1.37, "N": -2.06}, "charges_of_unlike_sites_e": {"Ca1": 1.43, "Ca2": 1.37, "Ca3": 1.36, "Ca4": 1.35, "Ca5": 1.38}, "mean_basin_volumes_Å3": {"Ca": 13.6, "N": 22.3}}, "structure": {"cell": {"a": 14.872, "b": 3.777, "c": 9.299, "beta": 100.51}, "sites": [["Ca", "2a", 0, 0, 0], ["Ca", "4i", 0.0302, 0, 0.6597], ["Ca", "4i", 0.2904, 0, 0.3791], ["Ca", "4i", 0.3278, 0, 0.0346], ["Ca", "4i", 0.3732, 0, 0.7216], ["N", "4i", 0.141, 0, 0.4881], ["N", "4i", 0.1825, 0, 0.1305], ["N", "4i", 0.4692, 0, 0.1885]], "relaxed_in": "r²SCAN", "starting_structure": "a calculated one from the Materials Project"}, "ground_state": {"method": "r²SCAN", "program": "our DFT code", "energy_above_hull_meV_per_atom": 39, "magnetic_order": "none"}, "notes_on_the_results": {"notes": ["The remaining notes are on the crystal's structure and ground state.", "The crystal lies 39 meV per atom above another structure of this formula, one from the Materials Project in space group Ia-3."]}, "run_times": {"this_property": ["Our DFT code, r²SCAN single point with Bader charges (15 atoms, 150 k-points): 8 s on 16 vCPUs (AMD EPYC)."]}}